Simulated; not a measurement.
{"material": "perovskite BaTiO₃ with 1 Y for Ti and 1 Ta for Ti in 8 formula units, in the lowest arrangement found, stress-free", "wanted": "its permittivity, soft modes and gap, as a capacitor's dielectric", "series": ["perovskite ATiO₃ with 1 Y for Ti and 1 Ta for Ti in 8 formula units, in the lowest arrangement found, stress-free: A changes", "perovskite BaTiO₃ with 1 M for Ti and 1 Ta for Ti in 8 formula units, in the lowest arrangement found, stress-free: M changes", "perovskite BaTiO₃ with 1 Y for Ti and 1 M for Ti in 8 formula units, in the lowest arrangement found, stress-free: M changes", "perovskite BaTiO₃ with 1 Y for Ti in 8 formula units, made neutral, in the lowest arrangement found, stress-free: what makes it neutral changes", "perovskite BaMO₃ with 1 Y for M and 1 Ta for M in 8 formula units, in the lowest arrangement found, stress-free: M changes"], "method": "Plane-wave PAW DFT in VASP 6.6.1 (a patched build, r10), at 0 K and without spin, in a neutral periodic cell, Ba₈Ti₆YTaO₂₄. It has a cutoff of 600 eV, mostly the GW potentials, a correction for Pulay stress, and 8 k-points, moved a quarter of a step off Γ. The learned potential PET-MAD relaxed all 3 distinct arrangements of the added and missing atoms. It then searched for distortions from 40 shaken starts, and PBEsol relaxed its lowest 3 minima and went on from the lowest. As the cell repeats, its added Ta and Y atoms form endless rows of sites under 4 Å apart. Each functional relaxed the atoms and the lattice itself, and went on downhill wherever a vibration at Γ was unstable, alone or with a strain, whose stiffness was taken from the learned potential. So only distortions with this cell's period were tried. Force constants are by central differences: along all 117 directions in PBEsol, and along the soft and polar ones (16 in r²SCAN+rVV10 and 19 in the LDA) in the others, with PBEsol's between the rest. Optical permittivities and Born charges are by perturbation theory, which VASP doesn't have for meta-GGAs. So each permittivity that is labelled r²SCAN+rVV10 has that functional's structure and forces, but PBEsol's optical part and Born charges on that structure. For fields of 1 MV/cm, the atoms are relaxed at fixed strain under the field's forces on their zero-field Born charges, with the symmetry that the field leaves. Gaps are on a finer mesh through Γ. A hybrid's is for the r²SCAN+rVV10 structure, as PBEsol's gap there plus the hybrid's change from it on a coarse mesh. The dielectric-dependent hybrid is PBE0 with its share of exact exchange set to 1 over PBEsol's mean optical permittivity there.", "definitions": "Permittivities are relative and at fixed strain, for one domain with classical ions at 0 K, and have no part from moving walls, hopping defects or carriers. a, b and c are the conventional axes of the ideal perovskite structure, as this cell deforms them. Where it shears them, values along a, b and c are along the three perpendicular directions that lie nearest to them. A mean is a third of the trace. A numerical range is for every force constant being 0.1 eV/Å² stiffer or softer, and a permittivity is given as over a value where a direction that carries a dipole is too flat to resolve. The permittivity between two fields is the change in electric displacement over the change in field, each applied to the relaxed cell. An axis's soft mode is the lowest transverse vibration that gives at least a tenth of the ions' permittivity along it, or else the one that gives most. Where several give about a tenth, a slight change in the forces can change which that is. A negative frequency is an imaginary one. A polar distortion is one that allows a polarisation which the ions on their ideal sites wouldn't, and may be only a dopant's off-centring. Shifts are from the nearest ideal sites, less the anions' mean shift. Their polarisation has no part from the electrons, and includes that of the atoms that move around a dopant or vacancy, which isn't ferroelectricity. Space groups hold within 0.012 Å, and coordinations are Hoppe's effective ones. A cell's framework is the bonds of the cations on Ti's sites, up to 1.3 times each one's mean length. The cell counts as its phase while it keeps most of the ideal framework's bonds, gains few others, and keeps roughly its shape, so it may be tilted, distorted, or rebuilt around a dopant.", "known_errors": ["Against measurements, where the first method is judged by marks that were set beforehand. In these checks alone, a cell with any polar distortion counts as having a 1/ε of 0, since none of the measured crystals is ferroelectric.", "1/ε of titanates and KTaO₃ at room temperature, in r²SCAN+rVV10, PBEsol and the LDA: 5 values are off by a mean 46%, 61% and 32%, or with signs −43%, −61% and −12% (mark 20%). That misses. Scored again afterwards, with each polar cell's own permittivity: 5 values are off by a mean 36%, 42% and 32%, or with signs −33%, −41% and −12%.", "1/ε of rutile, titanates and BaZrO₃ under 50 K, in r²SCAN+rVV10, PBEsol and the LDA: 6 values are off by a mean 32%, 49% and 31%, or with signs −27%, −49% and −2.7% (mark 20%). That misses.", "1/ε between undoped oxides or their axes, in r²SCAN+rVV10, PBEsol and the LDA: 20 changes are off by 23%, 24% and 26% of their mean size (mark 50%); the sign is right in 20, 20 and 20 of 20 (mark 80%). That passes. Scored again afterwards, with each polar cell's own permittivity: 20 changes are off by 24%, 26% and 26% of their mean size; the sign is right in 20, 19 and 20 of 20.", "1/ε with doping or alloying, in rutile, perovskites and MgO, where Al in rutile has only a sign, in r²SCAN+rVV10, PBEsol and the LDA: 7 changes are off by 132%, 122% and 136% of their mean size (mark 50%); the sign is right in 8, 5 and 7 of 10 (mark 80%). That misses. Scored again afterwards, with each polar cell's own permittivity: 7 changes are off by 62%, 72% and 63% of their mean size; the sign is right in 8, 6 and 7 of 10.", "Whether a crystal, alloy or strained film is ferroelectric when cold, in r²SCAN+rVV10, PBEsol and the LDA: it's right in 17, 15 and 17 of 19 (mark 80%). That passes.", "SrTiO₃'s permittivity between ±1 MV/cm at room temperature, from a fit that is probably extrapolated, and which of two directions in rutile a field lowers more, in r²SCAN+rVV10, PBEsol and the LDA: 1 value is off by 39%, 54% and 17%, or with signs 39%, 54% and 17% (mark 30%); the sign is right in 1, 1 and 1 of 1 (mark 100%). That misses.", "Undoped oxides' soft modes at room temperature, in r²SCAN+rVV10, PBEsol and the LDA: 11 values are off by a mean 17%, 27% and 15%, or with signs −14%, −27% and −9% (mark 15%). That misses.", "Undoped oxides' lattice constants at room temperature, in r²SCAN+rVV10, PBEsol and the LDA: 12 values are off by a mean 0.2%, 0.3% and 1.2%, or with signs −0.2%, −0.3% and −1.2% (mark 0.5%). That passes.", "Undoped oxides' optical permittivity, which for the first method is PBEsol's on its structure, in r²SCAN+rVV10, PBEsol and the LDA: 7 values are off by a mean 15%, 16% and 15%, or with signs 15%, 16% and 15% (mark 10%). That misses.", "Undoped oxides' gaps, mostly optical ones, in HSE06, the dielectric-dependent hybrid, r²SCAN+rVV10, PBEsol and the LDA: 18 values are off by a mean 8%, 6%, 29%, 42% and 40%, or with signs −2.6%, 3.0%, −29%, −42% and −40% (mark 10%); 11 changes are off by 38%, 20%, 38%, 48% and 43% of their mean size (mark 50%); the sign is right in 10, 11, 10, 9 and 10 of 11 (mark 80%). That passes.", "A ferroelectric cell's permittivity is that of one frozen domain. So a dopant or strain that makes it more polar can lower it here, and yet raise it at room temperature, by bringing the Curie point nearer. No such permittivity has a check against measurements.", "A finer k-mesh moved a soft mode's force constant by up to 0.1 eV/Å² in rutile, anatase and SrTiO₃, which is about 3% of a permittivity of 100, and 30% of one of 1,000. Equivalent axes can differ by as much. Four cases were repeated whole on finer meshes, which moved their gaps by under 1%.", "In the first 63 repeats in Quantum ESPRESSO, with other potentials, PBEsol's 1/ε differed by a median 3%. Soft crystals differed more: KTaO₃'s permittivity was about 330 here and 2,500 there, and BaO's 109 and 75.", "A doped cell is one arrangement, and not an average over them. So the arrangement, and the cell's shape, can decide the sign of a change, and of a trend with the share.", "The learned potential slightly favours polar forms. Of the first 135 cells that were searched again from another seed, two ended lower, by 1 and 4 meV per formula unit. "], "doubts": ["Some of these results are doubtful; see the notes after them."], "static_permittivity_along_a_b_c": {"r²SCAN+rVV10": [63.9, 24.0, 63.9], "PBEsol": [69.9, 26.5, 69.9], "LDA": [84.3, 27.8, 84.3]}, "mean_static_permittivity": {"r²SCAN+rVV10": 50.6, "PBEsol": 55.4, "LDA": 65.4}, "principal_static_permittivities": {"r²SCAN+rVV10": [22.6, 57.3, 71.8], "PBEsol": [24.9, 62.6, 78.8], "LDA": [26.2, 76.5, 93.6]}, "optical_permittivity_along_a_b_c": {"PBEsol on the r²SCAN+rVV10 structure": [5.45, 5.17, 5.45], "PBEsol": [5.48, 5.19, 5.48], "LDA": [5.62, 5.31, 5.62]}, "along c (the most polarisable axis in PBEsol)": {"static_permittivity's_numerical_range": {"r²SCAN+rVV10": [61.2, 66.9], "PBEsol": [66.6, 73.7], "LDA": [79.5, 89.9]}, "permittivity_between_fields_of_±1_MV_per_cm": {"r²SCAN+rVV10": 71.3, "PBEsol": 77.2, "LDA": 201}, "polarisation_gained_in_each_field_uC_per_cm2": {"r²SCAN+rVV10": [8.25, 4.21], "PBEsol": [8.9, 4.6], "LDA": [29.97, 5.4]}, "energy_stored_in_each_field_J_per_cm3": {"r²SCAN+rVV10": [4.1, 1.94], "PBEsol": [4.49, 2.11], "LDA": [4.69, 2.44]}}, "soft_mode_along_a_b_c_per_cm": {"r²SCAN+rVV10": [143, 160, 143], "PBEsol": [130, 149, 130], "LDA": [79, 155, 79]}, "its_share_of_the_ions'_permittivity": {"r²SCAN+rVV10": [0.12, 0.38, 0.12], "PBEsol": [0.14, 0.38, 0.14], "LDA": [0.18, 0.37, 0.18]}, "the_cell's_lowest_and_highest_optical_vibration_per_cm": {"PBEsol": [79, 835]}, "gap_eV": {"r²SCAN+rVV10": 2.5, "PBEsol": 2.1, "LDA": 1.96, "HSE06": 3.63, "dielectric-dependent hybrid": 3.81}, "dielectric-dependent_hybrid's_share_of_exact_exchange": 0.187, "space_group": {"r²SCAN+rVV10": "Cm, with a polar distortion", "PBEsol": "Cm, with a polar distortion", "LDA": "Cm, with a polar distortion"}, "a_b_c_A": {"r²SCAN+rVV10": [4.041, 4.142, 4.041], "PBEsol": [4.026, 4.131, 4.026], "LDA": [3.989, 4.083, 3.989]}, "angles_deg": {"r²SCAN+rVV10": [90.2, 90.1, 89.8], "PBEsol": [90.2, 90.1, 89.8], "LDA": [90.2, 90.0, 89.8]}, "volume_per_formula_unit_A3": {"r²SCAN+rVV10": 67.62, "PBEsol": 66.95, "LDA": 64.96}, "mean_polar_shift_of_Ti_along_a_b_c_A": {"r²SCAN+rVV10": [0.092, 0.191, -0.092], "PBEsol": [0.09, 0.194, -0.09], "LDA": [0.073, 0.177, -0.073]}, "polarisation_of_the_ions'_shifts_by_formal_charges_uC_per_cm2": {"r²SCAN+rVV10": 24.0, "PBEsol": 24.9, "LDA": 22.5}, "mean_angle_at_the_anions_that_join_octahedra_deg": {"r²SCAN+rVV10": 171.8, "PBEsol": 171.6, "LDA": 172.5}, "what_explains_them_in_r²SCAN+rVV10": {"by_element": {"Ba": {"mean_bond_A": 2.873, "shortest_bond_A": 2.762, "coordination": 11.7, "largest_shift_A": 0.16, "mean_PBEsol_born_charge_along_a_b_c_e": [2.76, 2.84, 2.76]}, "Ti": {"mean_bond_A": 1.921, "shortest_bond_A": 1.797, "coordination": 4.6, "largest_shift_A": 0.27, "mean_PBEsol_born_charge_along_a_b_c_e": [5.86, 5.16, 5.86]}, "Ta": {"mean_bond_A": 1.988, "shortest_bond_A": 1.926, "coordination": 5.9, "largest_shift_A": 0.09, "mean_PBEsol_born_charge_along_a_b_c_e": [7.74, 6.66, 7.74]}, "Y": {"mean_bond_A": 2.195, "shortest_bond_A": 2.185, "coordination": 6.0, "largest_shift_A": 0.06, "mean_PBEsol_born_charge_along_a_b_c_e": [4.98, 4.77, 4.98]}, "O": {"largest_shift_A": 0.19, "mean_PBEsol_born_charge_along_a_b_c_e": [-2.92, -2.71, -2.92]}}, "framework's_bonds": {"ideal": 48, "lost": 0, "new": 0}, "valence_edge": {"over_the_mean_potential_at_the_oxygen_cores_eV": 122.22, "elements'_shares": {"O": 0.99}}, "conduction_edge": {"over_the_mean_potential_at_the_oxygen_cores_eV": 124.73, "elements'_shares": {"Ti": 0.77, "Ta": 0.14, "O": 0.08}}}, "changes": {"from": "perovskite BaTiO₃, stress-free", "1000 over the mean static permittivity": {"r²SCAN+rVV10": -0.7, "PBEsol": 0.1, "LDA": 4.1, "methods_agree_on_the_sign": "no"}, "the permittivity between fields of ±1 MV/cm along the most polarisable axis": {"r²SCAN+rVV10": 17.9, "PBEsol": 10.8, "LDA": -58.0, "methods_agree_on_the_sign": "no"}, "the gap, in eV": {"r²SCAN+rVV10": -0.25, "PBEsol": -0.22, "LDA": -0.17, "HSE06": -0.24, "dielectric-dependent hybrid": -0.07, "methods_agree_on_the_sign": "yes"}}, "r²SCAN+rVV10_structure": {"cell_A": [[8.081, 0.016, -0.005], [0.016, 8.284, -0.016], [-0.005, -0.016, 8.081]], "fractional_positions": {"Ba": "0.9984 0.0031 0.0016; 0.9993 0.0042 0.4920; 0.9969 0.5083 0.0031; 0.9976 0.5079 0.4916; 0.5080 0.0042 0.0007; 0.5062 0.0061 0.4938; 0.5084 0.5079 0.0024; 0.5068 0.5077 0.4932", "Ti": "0.2618 0.2629 0.2450; 0.2635 0.7721 0.2501; 0.7607 0.2621 0.2393; 0.7550 0.2629 0.7382; 0.7585 0.7689 0.2415; 0.7499 0.7721 0.7365", "Ta": "0.2528 0.2502 0.7472", "Y": "0.2498 0.7498 0.7502", "O": "0.2481 0.2461 0.0021; 0.9920 0.2448 0.2522; 0.2498 0.9950 0.2504; 0.2479 0.2463 0.5019; 0.9979 0.2461 0.7519; 0.2481 0.0138 0.7519; 0.2434 0.7398 0.0220; 0.9879 0.7502 0.2529; 0.2493 0.4794 0.2506; 0.2433 0.7404 0.4800; 0.9780 0.7398 0.7566; 0.2475 0.4826 0.7525; 0.7478 0.2448 0.0080; 0.4934 0.2449 0.2522; 0.7477 0.9936 0.2523; 0.7478 0.2449 0.5066; 0.4981 0.2463 0.7521; 0.7496 0.9950 0.7502; 0.7471 0.7502 0.0121; 0.4975 0.7504 0.2529; 0.7479 0.4852 0.2521; 0.7471 0.7504 0.5025; 0.5200 0.7404 0.7567; 0.7494 0.4794 0.7507"}}, "notes_on_the_results": {"doubts": ["In the LDA a field of 1 MV/cm seems to switch the cell to another polarisation or form, which may even lie slightly lower, so the permittivity between the fields includes that jump, and may not be reversible.", "In r²SCAN+rVV10, PBEsol and the LDA the cell is polar, so its permittivity may be a frozen ferroelectric's, and far from that at room temperature."]}, "run_times": ["a search with the learned potential PET-MAD (40 atoms): 141 s on 16 vCPUs (Intel Xeon).", "PBEsol relaxation in VASP, 4 runs (40 atoms): 308 to 793 s each on 32 vCPUs (AMD EPYC, Intel Xeon).", "PBEsol forces on displaced atoms in VASP, 8 runs (40 atoms): 1,187 to 2,660 s each on 32 vCPUs (AMD EPYC, Intel Xeon).", "r²SCAN+rVV10 relaxation in VASP (40 atoms): 1,960 s on 32 vCPUs (AMD EPYC).", "PBEsol permittivity and Born charges by perturbation theory in VASP, 2 runs (40 atoms): 2,683 to 3,099 s each on 32 vCPUs (Intel Xeon).", "r²SCAN+rVV10 forces on displaced atoms in VASP, 4 runs (40 atoms): 1,161 to 1,861 s each on 32 vCPUs (AMD EPYC, Intel Xeon).", "r²SCAN+rVV10 relaxation under constant forces in VASP, 4 runs (40 atoms): 1,006 to 1,705 s each on 32 vCPUs (AMD EPYC, Intel Xeon).", "r²SCAN+rVV10 levels on a fine mesh in VASP (40 atoms): 1,147 s on 32 vCPUs (AMD EPYC).", "PBEsol relaxation under constant forces in VASP, 2 runs (40 atoms): 414 to 643 s each on 32 vCPUs (AMD EPYC, Intel Xeon).", "PBEsol levels on a fine mesh in VASP, 2 runs (40 atoms): 561 to 909 s each on 32 vCPUs (AMD EPYC, Intel Xeon).", "LDA relaxation in VASP (40 atoms): 598 s on 32 vCPUs (AMD EPYC).", "LDA forces on displaced atoms in VASP, 3 runs (40 atoms): 726 to 1,932 s each on 32 vCPUs (AMD EPYC, Intel Xeon).", "LDA permittivity and Born charges by perturbation theory in VASP (40 atoms): 2,507 s on 32 vCPUs (AMD EPYC).", "LDA relaxation under constant forces in VASP, 3 runs (40 atoms): 506 to 1,244 s each on 32 vCPUs (AMD EPYC).", "LDA levels on a fine mesh in VASP (40 atoms): 587 s on 32 vCPUs (Intel Xeon).", "HSE06 single point in VASP (40 atoms): 2,769 s on 32 vCPUs (AMD EPYC).", "dielectric-dependent hybrid single point in VASP (40 atoms): 1,442 s on 32 vCPUs (Intel Xeon)."]}